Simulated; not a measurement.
{"formula": "YFe5P3", "space_group": "Pnma", "property": "Bader charges", "method": {"name": "r²SCAN, with Bader's analysis of the density", "program": "our DFT code", "known_error": "In our tests on over 100 crystals, our DFT code's and VASP's mean charges of an element differed by 0.01 e in the median, and by about 0.3 e at most, in perchlorates, where our DFT code's match a calculation with all the electrons."}, "notes": ["Sites are numbered by element in the order of the structure's list, and are given only where an element's atoms differ by 0.05 e or more.", "A Bader charge is not an oxidation state: in a salt it's usually smaller, and in an alloy it also counts how the atoms share the space.", "Our own script averages the atoms' charges, and gives any maximum of the density on a bond between two like atoms of a non-metal or metalloid to those atoms.", "Electrons between the atoms, as in an electride, count as an atom's unless the density has a maximum there.", "The remaining notes are on the crystal's structure and ground state.", "r²SCAN puts the magnetic metals Cr, Fe and Co too low in energy beside many of their compounds, so one that has been made can seem unstable, most of all where that element is among its competing phases.", "r²SCAN can give a metal moments that are too large, or that the real one lacks, and can choose the wrong order."], "structure": {"cell": {"a": 12.294, "b": 3.625, "c": 10.748}, "sites": [["Y", "4c", 0.2078, 0.25, 0.0873], ["Fe", "4c", 0.1829, 0.25, 0.7896], ["Fe", "4c", 0.19, 0.25, 0.3804], ["Fe", "4c", 0.4353, 0.25, 0.9635], ["Fe", "4c", 0.4764, 0.25, 0.2202], ["Fe", "4c", 0.4964, 0.25, 0.5895], ["P", "4c", 0.1157, 0.25, 0.5879], ["P", "4c", 0.3785, 0.25, 0.7629], ["P", "4c", 0.3798, 0.25, 0.4118]], "relaxed_in": "r²SCAN", "starting_structure": "a calculated one from the Open Quantum Materials Database"}, "values": {"mean_charges_e": {"Y": 1.68, "Fe": 0.41, "P": -1.25}, "charges_of_unlike_sites_e": {"Fe1": 0.36, "Fe2": 0.33, "Fe3": 0.34, "Fe4": 0.67, "Fe5": 0.35, "P1": -1.21, "P2": -1.23, "P3": -1.3}, "mean_basin_volumes_Å3": {"Y": 13.6, "Fe": 11.1, "P": 16.9}}, "ground_state": {"method": "r²SCAN", "program": "our DFT code", "energy_above_hull_meV_per_atom": 22, "magnetic_order": "antiferromagnetic"}, "run_times": {"this_property": ["Our DFT code, r²SCAN single point with Bader charges (36 atoms, 180 k-points, spin-polarised): 4.9 min on 16 vCPUs (AMD EPYC)."]}}